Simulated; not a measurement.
{"formula": "Sc2GaSn3", "space_group": "I4_1/amd", "property": "Bader charges", "method": {"name": "r²SCAN, with Bader's analysis of the density", "program": "our DFT code", "known_error": "In our tests on over 100 crystals, our DFT code's and VASP's mean charges of an element differed by 0.01 e in the median, and by about 0.3 e at most, in perchlorates, where our DFT code's match a calculation with all the electrons."}, "notes": ["Sites are numbered by element in the order of the structure's list, and are given only where an element's atoms differ by 0.05 e or more.", "A Bader charge is not an oxidation state: in a salt it's usually smaller, and in an alloy it also counts how the atoms share the space.", "Our own script averages the atoms' charges, and gives any maximum of the density on a bond between two like atoms of a non-metal or metalloid to those atoms.", "Electrons between the atoms, as in an electride, count as an atom's unless the density has a maximum there.", "The values leave out spin–orbit coupling."], "values": {"mean_charges_e": {"Sc": 1.42, "Ga": -0.36, "Sn": -0.83}, "charges_of_unlike_sites_e": {"Sn1": -0.52, "Sn2": -0.98}, "mean_basin_volumes_Å3": {"Sc": 12.5, "Ga": 21.4, "Sn": 28.7}}, "structure": {"origin_choice": 2, "cell": {"a": 4.155, "c": 30.686}, "sites": [["Sc", "8e", 0, 0.25, 0.2017], ["Ga", "4a", 0, 0.75, 0.125], ["Sn", "4b", 0, 0.25, 0.375], ["Sn", "8e", 0, 0.25, 0.0349]], "relaxed_in": "r²SCAN", "starting_structure": "a calculated one, made by putting other elements into a structure from the Materials Project or the Crystallography Open Database and relaxing it with the learned potential PET-OMat"}, "ground_state": {"method": "r²SCAN", "program": "our DFT code", "energy_above_hull_meV_per_atom": 34, "magnetic_order": "none"}, "run_times": {"this_property": ["Our DFT code, r²SCAN single point with Bader charges (12 atoms, 324 k-points): 35 s on 4 vCPUs (AMD EPYC)."]}}